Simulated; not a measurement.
{"title": "Diffusion of H through TaC, as an interstitial", "series": ["H in conducting carbides, between the sites", "Light impurities in TaC, between the sites"], "method": "Plane-wave PAW DFT in VASP 6.6.1, in a neutral periodic cell of the ideal crystal, of fixed size, with no spin–orbit coupling. The supercells have no spin, though PBEsol tested the guest's main structures for a moment. The learned potentials PET-OMat-S 1.0 and PET-MAD-S 1.6 proposed structures and shaped the optimiser's steps, and give none of the values. r²SCAN relaxed them with quicker settings: a coarse 2×2×2 k-mesh, a smearing of 0.2 eV, a cutoff of 400 eV, and softer PAW datasets, some with fewer semicore shells. Those also gave the guest's force constants, by central differences with the host held still. Its final energies are single points at 500 eV, with the recommended or harder datasets, on a 5×5×5 mesh in the coarse mesh's density (Harris's energy), extrapolated from a smearing of 0.1 eV to none. For those each structure was given any symmetry that it had within 0.1 Å, and stretched to those datasets' lattice, which was relaxed at 800 eV. r²SCAN+rVV10, PBEsol and RPBE gave single points at those structures on the coarse mesh, stretched to each one's own lattice (for r²SCAN+rVV10 only to first order, by the pressure), and take r²SCAN's correction for the mesh and its force constants. Each relaxed its own gases and elements.", "search": "Between them the potentials found 16 forms and tried 106 paths. r²SCAN's runs on those that could matter numbered 8 for single points, 2 for relaxations and 2 for searches for saddles. Each new saddle that converged was followed down to its ends. Twenty random cases were searched again, harder and from another seed but with the same potentials. They gave no path that was over 0.02 eV (1%) lower. The guest may push out a host atom that stays near, but the crystal has no other defect. In a real film, grain boundaries are often much faster than the lattice.", "definitions": "A migration barrier is the highest saddle of the lowest path found on which the guest can travel without end in those directions, over its lowest form. Directions are on the conventional cell's three axes. The diffusivity is a lone interstitial's, from harmonic transition-state theory for each hop found, summed over the crystal's network of them. It counts only the guest's own vibrations, and leaves out the host's, tunnelling, recrossing, expansion, melting and changes of phase. The theory fails where a barrier is under a few kT, and an error of 0.1 eV is 0.75 decades at 400 °C. The activation energy and D₀ are those of the tangent to ln D against 1/kT. The permeability is the interstitials' steady flux times a film's thickness, with 1 bar of each named gas on one side and no guest on the other. It assumes a dilute solution, surfaces in equilibrium with the gases, and that no compound of the guest forms, so under a reactive gas it's only a coefficient, to be scaled down to the guest's real activity. A relaxation volume is the defect's swelling of the crystal at a fixed shape: the rise in the cell's pressure times its volume, over the bulk modulus for an even scaling of the perfect crystal. A free crystal's can differ much where the crystal is anisotropic or its atoms shift under pressure, and a small one even in sign. The strain energy is roughly what the even swelling would release, and hasn't been taken off.", "known_errors": "The main method was set against measurements of hydrogen in compounds: 1 of its activation energies was off by 22% (0.10 eV too high). That had too few cases for a verdict. Any other quantity here is unchecked. In tests, a still finer mesh moved barriers by up to 0.04 eV (3%) in eight cases, harder datasets at 600 eV by up to 0.01 eV (1%) in six, and a self-consistent density by as much in five. The fine mesh's own correction can be 0.2 eV (about 10%), so the path that the coarse one chose may not be quite the lowest. The cell's size wasn't tested. Relaxation volumes come from the coarse mesh, and were up to 12% off for five interstitials, and probably about 20% for copper's vacancy, though one doubtful test gave 50%. A hop that seemed to lie well under the highest had only one single point, which can miss its top.", "host": {"name": "TaC", "structure": "rock salt", "space_group": "Fm-3m (225)", "r²SCAN lattice constants, Å": [4.467, 4.467, 4.467], "r²SCAN bulk modulus, under a uniform stretch with no relaxation, GPa": 339, "supercell": "128 sites, about 13 Å or more from their images", "formation energy, eV per atom": {"r²SCAN": -0.72, "r²SCAN+rVV10": -0.72, "PBEsol": -0.67, "RPBE": -0.64}, "r²SCAN mean Bader charges, e": {"Ta": 1.94, "C": -1.94}}, "traps": "In r²SCAN, the C vacancy binds this guest by 1.98 eV. In r²SCAN, the Ta vacancy binds this guest by 1.82 eV. With vacancies in equilibrium, r²SCAN has at most about 10^-12 of the guests as interstitials at 400 °C. So a measured diffusivity would be that much lower, unless the guest moves faster with vacancies, which wasn't calculated. Such traps lower the effective diffusivity, but not the steady permeation by interstitials.", "values": {"migration barrier in all three dimensions, eV": {"static": {"r²SCAN": 0.45, "r²SCAN+rVV10": 0.43, "PBEsol": 0.27, "RPBE": 0.35}, "with zero-point energies": {"r²SCAN": 0.32, "r²SCAN+rVV10": 0.3, "PBEsol": 0.14, "RPBE": 0.23}}, "agreement": "r²SCAN, r²SCAN+rVV10, PBEsol and RPBE put the lowest static barrier from 0.27 to 0.45 eV, a spread of 40% of r²SCAN's value. Only r²SCAN is at its own minimum and saddle, which may explain part of that.", "diffusivity": {"log₁₀ D, with D in m²/s": {"100 °C": {"r²SCAN": -11.4, "r²SCAN+rVV10": -11.1, "PBEsol": -8.9, "RPBE": -10.1}, "400 °C": {"r²SCAN": -9.2, "r²SCAN+rVV10": -9.0, "PBEsol": -7.8, "RPBE": -8.5}, "800 °C": {"r²SCAN": -8.1, "r²SCAN+rVV10": -8.0, "PBEsol": -7.3, "RPBE": -7.7}}, "activation energy at 400 °C, eV": {"r²SCAN": 0.37, "r²SCAN+rVV10": 0.35, "PBEsol": 0.19, "RPBE": 0.28}, "log₁₀ D₀ at 400 °C, with D₀ in m²/s": {"r²SCAN": -6.4, "r²SCAN+rVV10": -6.4, "PBEsol": -6.4, "RPBE": -6.4}}, "r²SCAN's diffusivity of deuterium over that of H": {"100 °C": 0.3, "400 °C": 0.49, "800 °C": 0.6}, "log₁₀ of the permeability, in atoms m⁻¹ s⁻¹": {"under H₂": {"100 °C": {"r²SCAN": -15.9, "r²SCAN+rVV10": -15.3, "PBEsol": -11.9, "RPBE": -16.1}, "400 °C": {"r²SCAN": -0.2, "r²SCAN+rVV10": 0.1, "PBEsol": 2.0, "RPBE": -0.3}, "800 °C": {"r²SCAN": 7.2, "r²SCAN+rVV10": 7.3, "PBEsol": 8.5, "RPBE": 7.1}}}}, "the lowest form, in r²SCAN": {"form": "The guest lies 1.07 Å from the nearest site, which is one of C.", "guest's nearest atoms' distances, Å": {"C": [1.13]}, "guest's Bader charge, e": -0.22, "guest's Bader volume, Å³": 2.6, "quanta of the guest's vibrations, meV": [141, 141, 300], "relaxation volume, Å³": 3.4, "strain energy of the fixed cell, eV": 0.01, "atoms around the guest (x y z from it, Å)": "C -0.65 -0.65 -0.65; Ta -0.66 -0.66 1.77; Ta -0.66 1.77 -0.66; Ta 1.77 -0.66 -0.66; C -0.62 1.61 1.61; C 1.61 -0.62 1.61; C 1.61 1.61 -0.62; Ta 1.60 1.60 1.60; Ta -2.90 -0.62 -0.62; Ta -0.62 -2.90 -0.62; Ta -0.62 -0.62 -2.90; C 1.62 -2.86 -0.62; C -2.86 1.62 -0.62; C 1.62 -0.62 -2.86; C -0.62 1.62 -2.86; C -2.86 -0.62 1.62; C -0.62 -2.86 1.62"}, "the highest saddle for travel in all three dimensions, in r²SCAN": {"on a hop in which": "the guest moves 0.86 Å", "form": "The guest lies 1.52 Å from the nearest site, which is one of C.", "guest's nearest atoms' distances, Å": {"C": [1.64], "Ta": [1.86, 1.86, 1.86]}, "guest's Bader charge, e": -0.3, "guest's Bader volume, Å³": 2.8, "quanta of the guest's vibrations across the path, meV": [162, 162], "relaxation volume, Å³": 2.3, "strain energy of the fixed cell, eV": 0.0, "atoms around the guest (x y z from it, Å)": "C -0.95 -0.95 -0.95; Ta -0.89 -0.89 1.38; Ta -0.89 1.38 -0.89; Ta 1.38 -0.89 -0.89; C -0.89 1.38 1.38; C 1.38 -0.89 1.38; C 1.38 1.38 -0.89; Ta 1.37 1.37 1.37; Ta -3.11 -0.88 -0.88; Ta -0.88 -3.11 -0.88; Ta -0.88 -0.88 -3.11"}, "path": {"about": "These hops can be repeated without end, with any steps between forms that differ by under 0.35 Å, which are taken to have no barrier and aren't listed. Energies here are r²SCAN's with the quicker settings, which can be 0.1 eV or more off, over form A, which is the lowest. A form with no energy wasn't fully relaxed in DFT, and its shape may be a learned potential's.", "forms": {"A": {"energy, eV": 0.0, "form": "The guest lies 1.07 Å from the nearest site, which is one of C.", "guest's nearest atoms' distances, Å": {"C": [1.13]}}, "B": {"energy, eV": null, "form": "The guest lies 1.93 Å from the nearest site, which is one of C.", "guest's nearest atoms' distances, Å": {"Ta": [1.96, 1.96, 1.97, 1.97], "C": [2.0, 2.01, 2.01, 2.01]}}}, "hops": [{"from": "A", "to": "B", "in which": "the guest moves 0.86 Å", "top, eV": 0.49}, {"from": "B", "to": "A", "in which": "the guest moves 0.86 Å", "top, eV": 0.49}, {"from": "A", "to": "A", "in which": "the guest moves 1.24 Å", "top, eV": 0.21}]}, "run_times": ["a perfect crystal, relaxed in r²SCAN in VASP, 4 runs (1 to 2 atoms): 60 to 200 s each on 32 vCPUs (AMD EPYC).", "a perfect crystal, relaxed in PBEsol in VASP, 3 runs (1 to 2 atoms): 45 to 65 s each on 32 vCPUs (AMD EPYC, Intel Xeon).", "a perfect crystal, relaxed in RPBE in VASP, 3 runs (1 to 2 atoms): 35 to 79 s each on 32 vCPUs (AMD EPYC, Intel Xeon).", "a perfect crystal, relaxed in r²SCAN+rVV10 in VASP, 3 runs (1 to 2 atoms): 43 to 73 s each on 32 vCPUs (AMD EPYC).", "a reference gas, relaxed in r²SCAN in VASP, with its vibrations (2 atoms): 197 s on 16 vCPUs (AMD EPYC).", "a reference gas, relaxed in PBEsol in VASP, with its vibrations (2 atoms): 195 s on 16 vCPUs (AMD EPYC).", "a reference gas, relaxed in RPBE in VASP, with its vibrations (2 atoms): 90 s on 16 vCPUs (AMD EPYC).", "a reference gas, relaxed in r²SCAN+rVV10 in VASP, with its vibrations (2 atoms): 550 s on 16 vCPUs (AMD EPYC).", "single points in r²SCAN and r²SCAN+rVV10 in VASP, with Bader charges by critic2, and r²SCAN's levels on the fine mesh, 3 runs (128 to 129 atoms): 3,699 to 4,672 s each on 32 vCPUs (AMD EPYC, Intel Xeon).", "a PBEsol single point in VASP, on the coarse mesh, 3 runs (128 to 129 atoms): 712 to 988 s each on 16 vCPUs (AMD EPYC).", "a RPBE single point in VASP, on the coarse mesh, 3 runs (128 to 129 atoms): 1,100 to 1,470 s each on 16 vCPUs (AMD EPYC, Intel Xeon).", "a search for forms and paths with the learned potential PET-OMat-S 1.0, which only proposes structures (129 atoms): 864 s on 8 vCPUs (AMD EPYC).", "a search for forms and paths with the learned potential PET-MAD-S 1.6, which only proposes structures (129 atoms): 1,910 s on 8 vCPUs (AMD EPYC).", "the choice of the next runs, with any further paths from the learned potential PET-OMat-S 1.0, 3 runs: 2 s each on 4 vCPUs (AMD EPYC, Intel Xeon).", "a r²SCAN single point in VASP, to screen a proposed structure, 8 runs (129 atoms): 601 to 1,203 s each on 16 vCPUs (AMD EPYC, Intel Xeon).", "a r²SCAN relaxation in VASP, with the guest's force constants, 2 runs (129 atoms): 2,041 to 3,833 s each on 32 vCPUs (AMD EPYC, Intel Xeon).", "a r²SCAN search for a saddle in VASP, with the guest's force constants and a descent to its ends, 2 runs (129 atoms): 2,869 to 4,602 s each on 32 vCPUs (AMD EPYC, Intel Xeon).", "PBEsol single points in VASP, with and without spin, 2 runs (129 atoms): 1,734 to 2,195 s each on 16 vCPUs (AMD EPYC, Intel Xeon)."]}